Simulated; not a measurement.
{"formula": "CsSnSb", "space_group": "P6_3mc", "property": "spin–orbit splittings at the band edges", "method": {"name": "r²SCAN with spin–orbit coupling", "program": "dft", "known_error": "In our tests on 11 semiconductors with no atom heavier than tellurium, r²SCAN's split-off energies were typically 5% under the measured ones (in Carrier and Wei, arXiv:cond-mat/0403409), while its gaps are usually too narrow, and its spin splittings have had only one test against measurement (Sakano et al., arXiv:1205.3005)."}, "notes": ["The bands, and so the gap, were made self-consistent with spin–orbit coupling, with no atom moved.", "Coordinates of k are in the reciprocal axes of the conventional cell.", "The remaining notes are on the crystal's structure and ground state.", "With spin–orbit coupling a gap in r²SCAN+rVV10 is usually too narrow, so it needn't be nearer the real one than the gap without."], "caution": "Some of these results are doubtful; see the notes after them.", "values": {"r²SCAN_gap_without_the_coupling_eV": 0.49, "r²SCAN_gap_with_the_coupling_eV": 0.36, "valence_top_at": "near k = (0.04, 0, 0)", "conduction_bottom_at": "near k = (0.01, 0, 0)", "valence_spin_splitting_meV": 150, "conduction_spin_splitting_meV": 37, "conduction_spin_splitting_coefficient_α_eV_Å": 1.1}, "structure": {"cell": {"a": 4.464, "c": 14.157}, "sites": [["Cs", "2b", "1/3", "2/3", 0], ["Sn", "2a", 0, 0, 0.2075], ["Sb", "2b", "1/3", "2/3", 0.3052]], "relaxed_in": "r²SCAN+rVV10", "starting_structure": "a calculated one, made by putting other elements into a structure from the Materials Project or the Crystallography Open Database and relaxing it with the learned potential PET-OMat"}, "ground_state": {"method": "r²SCAN+rVV10", "program": "dft", "energy_above_hull_meV_per_atom": 0, "magnetic_order": "none"}, "notes_on_the_results": {"notes": ["In so narrow a gap the coupling may have inverted the bands, which this calculation doesn't check.", "Without the coupling, neither edge is a threefold level that lies clear of the other bands, so no split-off energy is given.", "Spins at the valence edge: the band's two branches lie 148 meV apart. The edge lies 0.068 Å⁻¹ from Γ, where time reversal makes them meet, and 105 meV higher than the band there. The mean of the two branches is higher at the edge too, and without the coupling the edge already lies 0.07 Å⁻¹ from Γ. So it has been moved by something besides the splitting, and no linear coefficient describes it. Close to Γ the band's branches part by 2αk, with α of 1.80 eV Å across [0 0 1] and next to nothing along it, which doesn't count as the edge's.", "Spins at the conduction edge: the band's two branches lie 37 meV apart. The edge lies 0.017 Å⁻¹ from Γ, where time reversal makes them meet, and 11 meV lower than the band there. Near Γ they part by 2αk, with a linear coefficient α of 1.13 eV Å across [0 0 1] and next to nothing along it. The spins circle round the point at right angles to k, in Rashba's pattern. Their component along any one axis makes up at most 50% of their squared length, with each direction of k weighted by its splitting squared. Rashba's pattern makes up 100% of the spins' squared length, with the same weights.", "The remaining notes are on the crystal's structure and ground state.", "In r²SCAN+rVV10, a gap as narrow as this crystal's is often half the real one, or less."]}, "run_times": {"this_property": ["r²SCAN single point, 2 runs (6 atoms): 7 s (50 k-points) and 23 s (243 k-points) on 4 vCPUs (Intel Xeon).", "r²SCAN single point with band energies, 4 runs (6 atoms, 147 k-points): from 14 s (bands at 57 k-points) to 23 s (bands at 14 k-points) on 4 vCPUs (Intel Xeon), summing to 77 s.", "r²SCAN+SOC single point with band energies (6 atoms, 72 k-points, with a search for the band edges over many further k-points): 42 s on 16 vCPUs (Intel Xeon).", "Together these used 18 vCPU-minutes."]}}